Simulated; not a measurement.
{"formula": "Rb3Na3CrBr8", "space_group": "C2/m", "property": "relaxed structure and formation energy", "method": {"name": "r²SCAN+U+rVV10 (U = 1 eV on Cr)", "program": "dft", "known_error": "On oxides and halides with a U in our tests, it missed measured formation enthalpies by 0.03 eV per atom and volumes by 2% on average. Its competing phases and elements may have used any of our builds. Put on one zero, their energies agreed within 0.13 meV per atom in nine of ten, but about one magnetic run in fifty ended in another state."}, "notes": ["A learned potential took the relaxation's first steps, and DFT finished it. No distortion of lower symmetry was looked for, except any that an order of spins or orbitals brings, so the crystal may be unstable against one.", "The hull is built from a list of measured and predicted phases of these elements, in the same method. Most of those were relaxed by a learned potential and then loosely by DFT, which in a few left the potential's cell as it was.", "The energies of the metals with a U, and of O₂, F₂ and Cl₂, each have a shift that is fitted to measured formation enthalpies.", "A label such as Rb1 counts that element's sites, in the structure's order.", "The formation energy is relative to bcc Rb, bcc Na, Cr's fitted energy and solid Br₂.", "Our list of phases has no other structure of this formula, so none was compared.", "In our tests on five chlorides and bromides, the gap in r²SCAN with a U was up to 1.5 eV too narrow.", "r²SCAN+U+rVV10 can choose the wrong magnetic order, or give one to a crystal that really has none.", "With a U, an order of the d orbitals can distort a crystal far more than it really does."], "caution": "Some of these results are doubtful; see the notes after them.", "structure": {"cell": {"a": 14.99, "b": 8.49, "c": 9.246, "beta": 123.03}, "sites": [["Rb", "2a", 0, 0, 0], ["Rb", "4e", 0.25, 0.25, 0], ["Na", "2d", 0, 0.5, 0.5], ["Na", "4f", 0.25, 0.25, 0.5], ["Cr", "2c", 0, 0, 0.5], ["Br", "4i", 0.2434, 0, 0.715], ["Br", "4i", 0.2644, 0, 0.2912], ["Br", "8j", 0.0109, 0.219, 0.314]], "relaxed_in": "r²SCAN+U+rVV10 (U = 1 eV on Cr)", "before_relaxation": {"source": "a calculated one from the Alexandria database", "space_group": "R-3m", "cell": {"a": 8.816, "c": 23.563}, "sites": [["Rb", "9d", 0.5, 0, 0.5], ["Na", "9e", 0.5, 0, 0], ["Cr", "3a", 0, 0, 0], ["Br", "6c", 0, 0, 0.2634], ["Br", "18h", 0.149, 0.851, 0.0639]]}}, "values": {"formation_energy_eV_per_atom": -1.671, "energy_above_hull_meV_per_atom": 47, "band_gap_eV": 1.44, "gap_is_direct": false, "least_direct_gap_eV": 1.49, "density_g_per_cm3": 3.42, "volume_Å3_per_atom": 32.88, "magnetic_order": "ferromagnetic", "kind_of_order_is_decided_in_this_method": false, "net_moment_μB_per_formula_unit": 4.0, "dimensions_of_bonding": 3, "is_polar": false, "nearest_neighbours_Å": {"Cr–Br": 2.6, "Na–Br": 2.95, "Rb–Br": 3.34}, "neighbours": {"Rb1 and Rb2": "6 Br at 3.34 to 3.38 Å", "Na1 and Na2": "6 Br at 2.95 to 3.03 Å [NaBr₆ octahedron, angles 75 to 105°]", "Cr": "6 Br (4 at 2.60 and 2 at 3.06 Å) [CrBr₆ octahedron, uneven bonds, angles 87 to 93°]", "Br1": "2 Na at 2.95 Å, 1 Cr at 3.06 Å and 2 Rb at 3.34 Å", "Br2": "3 Na at 2.96 Å and 3 Rb (2 at 3.34 and 1 at 3.37 Å)", "Br3": "1 Cr at 2.60 Å, 2 Na at 3.00 and 3.03 Å and 2 Rb at 3.38 Å"}, "lowest_mixture_of_other_formulas": [{"formula": "Rb2CrBr4", "space_group": "Cmce", "share_of_atoms": 0.467, "formation_energy_eV_per_atom": -1.573, "structure_is_by_analogy": true}, {"formula": "NaBr", "space_group": "Fm-3m", "share_of_atoms": 0.4, "formation_energy_eV_per_atom": -1.8, "structure_is_from": "the Materials Project"}, {"formula": "RbBr", "space_group": "Pm-3m", "share_of_atoms": 0.133, "formation_energy_eV_per_atom": -1.985, "structure_is_from": "the Materials Project"}], "energy_above_that_mixture_meV_per_atom": 47}, "notes_on_the_results": {"notes": ["The crystal's relaxation began in space group R-3m with 15 atoms in the primitive cell, and didn't keep that symmetry.", "Through its 6 Br, each Na shares edges with 4 Na and 2 Cr. Through its 6 Br, Cr shares edges with 6 Na. That count leaves out Rb.", "The RbBr in the mixture lies 3 meV per atom below its usual form, which is in space group Fm-3m (COD 9009737).", "The magnetic order is undecided, since the lowest states are too close to rank with confidence. The spins lie 8.5 Å or more apart and hardly couple, so they would be paramagnetic at all but the lowest temperatures.", "Occupations of the d shells' natural orbitals, out of 1 for each spin, with U = 1 eV on Cr: Cr, majority 0.99 × 3, 0.98, 0.30 and minority 0.16, 0.08, 0.04, 0.03 × 2.", "The electrons with a U may settle in several states, and this is the lowest that a search found in this cell. The orbitals with a U have less symmetry than the starting structure, and the atoms were free to follow.", "The band gap is indirect, from Γ to a point near k = (0.02, 0.51, −0.49). Both edges of the gap belong to the majority spin. The least direct gap within one spin lies at a point near k = (0.03, 0.45, 0.49). Here k is in the reciprocal axes of the conventional cell."]}, "run_times": {"relaxation_and_ground_state": ["The learned potential PET-OMat, first guess at the structure, which DFT may not use (15 atoms): 10 s on 4 vCPUs (Intel Xeon).", "r²SCAN+U+rVV10 single point (15 atoms, 25 k-points, spin-polarised): 71 s on 4 vCPUs (Intel Xeon).", "r²SCAN+U+rVV10 search for the lowest filling of the orbitals, 3 runs (15 atoms, 9 k-points, spin-polarised, light settings): 42 s to 5.5 min each on 4 vCPUs (Intel Xeon), summing to 7.8 min.", "r²SCAN+U+rVV10 single point, 9 runs (15 atoms, spin-polarised): from 20 s (16 k-points, light settings) to 40 s (18 k-points, light settings) on 4 vCPUs (Intel Xeon), summing to 5.3 min.", "r²SCAN+U+rVV10 single point, 8 runs (spin-polarised): from 7 s (30 atoms, 9 k-points, light settings) to 59 s (30 atoms, 48 k-points) on 16 vCPUs, summing to 2.6 min.", "r²SCAN+U+rVV10 relaxation, 3 runs (15 atoms, spin-polarised): from 15 s (3×3×3 k-mesh, 7 steps) to 24 s (48 k-points, 5 steps) on 16 vCPUs, summing to 63 s.", "r²SCAN+U+rVV10 single point with band energies, 3 runs (15 atoms, 96 k-points, spin-polarised): from 34 s to 41 s (both of those: bands at 30 k-points) on 16 vCPUs (Intel Xeon), summing to 1.9 min.", "Together these used 2.5 vCPU-hours."]}}